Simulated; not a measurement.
{"step": "CH3* + O* → CH2* + OH*", "face": "Ir(111)", "about": "Part of a network of reactions for the thermal atomic layer deposition of Ir on itself. The slab was cut from the crystal at rev-vdW-DF2's lattice (a = 3.859 Å), and is 11.1 Å thick, with its lowest 67% of atoms held. In rev-vdW-DF2's tests of this slab with Cl, CO and an adatom, a finer k-mesh than the energies' moved an energy of adsorption by up to 0.02 eV (1.0%), a wider cell (where the site was the same) by 0.05 eV (2.3%), and more held layers by 0.06 eV (2.9%), where the percentages are of those energies' mean size.", "method": "Plane-wave PAW DFT in our DFT code. rev-vdW-DF2 made the structures and vibrations, from starts that learned potentials proposed, and r²SCAN+rVV10, optB88-vdW and RPBE are single points on those structures. optB88-vdW is close kin to rev-vdW-DF2, so their agreement shows little, and RPBE has no dispersion, so it binds large fragments too weakly. A star marks what is adsorbed. Each fragment is alone in its cell on a clean face, where a film that grows is crowded and rough. Energies are electronic, with no zero-point energy unless they say so. The slab is Ir96, with its lowest 64 atoms held, in a cell of 1.03 nm² by 27.5 Å, with a dipole correction. Its k-mesh is 2×2 shifted for structures and 3×3 shifted for energies, which are extrapolated from a Gaussian smearing of 0.2 eV. Each energy had a search for lower electronic states. rev-vdW-DF2's also tested for a magnet, and the other methods have spin only where it found one. Wavenumbers are with the slab held still, so by the reduced mass the stretch of a bond to one of its atoms is too low, by up to about half where that atom is much the lighter. Reactants and products are each at their lowest found, and apart, from runs that aren't among those timed here. Atoms count as bonded within 1.22 times the sum of their covalent radii plus 0.1 Å, and hollows of different stacking aren't told apart.", "search": "The learned potential PET-MAD began 18 scans and 40 guesses with the bonds half made, and refined the lowest, which it also tried at 24 other places. DFT tried 3 of the lowest paths, and a lower one may exist. Moves between sites and conformers are taken to be faster than the step. One calculator jumped between all these structures, which is the likely cause of any warning on its trajectory's energy.", "known_errors": ["Against 15 barriers of small molecules on Ru, Rh, Ir and NiAl, derived from measurements (three are those of functionals that match molecular beams, one of them RPBE), the mean absolute error was 0.41 eV (46% of the mean size) in rev-vdW-DF2, 0.50 (55%) in r²SCAN+rVV10, 0.35 (39%) in optB88-vdW and 0.16 (18%) in RPBE. On average rev-vdW-DF2 put the 7 from the gas 0.56 eV (77%) too low, the 5 splittings on the surface 0.29 eV (31%) too low and the 3 recombinations 0.28 eV (22%) too high. In rev-vdW-DF2, 29 differences between them of over 0.2 eV (0.87 on average) were 58% off, and 86% had the right sign. So rev-vdW-DF2 missed our pass mark (0.2 eV and 25%, with differences under 50% off and 85% right in sign). RPBE met it. Trends between faces are barely tested. No measured case had a halogen, a precursor or a large ligand, or was on Mo or a silicide.", "A random 162 steps were searched again on PET-MAD alone, about three times as hard and from another seed. In rev-vdW-DF2 its top was over 0.1 eV lower (about 14% of a typical barrier) in 24, and that much higher in 11. Only 10 of the lower ones were converged saddles that lead to the products, and those were at most 0.5 eV lower.", "As a test of the program alone, VASP made r²SCAN+rVV10 single points on the same structures for 1099 steps of smaller fragments without spin. Its barriers differed from our DFT code's by a mean 0.004 eV (0.6% of their mean size), and by at most 0.03."], "outcome": "The top is a saddle that was converged on DFT's forces, with a negative curvature along its mode. DFT relaxations from its two sides gave the structures before and after it. Those could stop at 0.05 eV/Å, so either may be a shelf and no true minimum.", "top_above_the_reactants_eV": {"rev-vdW-DF2": 1.38, "r²SCAN+rVV10": 1.47, "optB88-vdW": 1.44, "RPBE": 1.45, "range": "0.09 eV, 6% of their mean size (0.09 eV without RPBE)"}, "reaction_energy_eV": {"rev-vdW-DF2": 0.17, "r²SCAN+rVV10": 0.13, "optB88-vdW": 0.25, "RPBE": 0.26, "range": "0.13 eV, 64% of their mean size (0.12 eV without RPBE)", "signs": "agree"}, "rates": {"about": "By transition-state theory, at kT/h over the highest in free energy of the top and the two sides, with no tunnelling, diffusion or count of equivalent paths. Where two fragments meet, a constant is per site, and is to be multiplied by both coverages. The adsorbate's atoms vibrate harmonically on a rigid slab, with imaginary modes and those under 50 cm⁻¹ raised to that, which understates the entropy of what is loosely bound.", "°C": [200, 300, 400], "forward": {"rev-vdW-DF2_zero_point_change_to_the_top_eV": -0.16, "rev-vdW-DF2_prefactor_over_the_top_at_300_°C_per_s": "1.1e+12", "log10_rate_constant_per_s": {"rev-vdW-DF2": [-1.0, 1.3, 2.9], "r²SCAN+rVV10": [-2.0, 0.5, 2.2], "optB88-vdW": [-1.7, 0.8, 2.5], "RPBE": [-1.8, 0.7, 2.4], "range": [1.0, 0.8, 0.7], "range_without_RPBE": [1.0, 0.8, 0.7]}}, "backward": {"rev-vdW-DF2_zero_point_change_to_the_top_eV": -0.15, "rev-vdW-DF2_prefactor_over_the_top_at_300_°C_per_s": "6.9e+12", "log10_rate_constant_per_s": {"rev-vdW-DF2": [1.5, 3.5, 4.9], "r²SCAN+rVV10": [0.0, 2.3, 3.9], "optB88-vdW": [1.7, 3.6, 5.0], "RPBE": [1.7, 3.6, 5.0], "range": [1.7, 1.3, 1.1], "range_without_RPBE": [1.7, 1.3, 1.1]}}}, "in_rev-vdW-DF2": {"apart": {"CH3*": "C to 1 Ir", "O*": "O to 3 Ir", "CH2*": "C to 2 Ir", "OH*": "O to 2 Ir"}, "along_the_path": {"before": {"eV_against_the_top_on_the_structures_mesh": -1.4, "parting_C1–H3_Å": 1.1, "forming_H3–O5_Å": 2.51, "bonded": "C to 1 Ir; O to 3 Ir"}, "top": {"eV_against_the_top_on_the_structures_mesh": 0.0, "parting_C1–H3_Å": 1.4, "forming_H3–O5_Å": 1.21, "bonded": "C to 1 Ir; O to 2 Ir"}, "after": {"eV_against_the_top_on_the_structures_mesh": -1.17, "parting_C1–H3_Å": 2.99, "forming_H3–O5_Å": 0.98, "bonded": "C to 2 Ir; O to 2 Ir"}}, "at_the_top": {"bonds_to_the_slab_Å": {"C1–Ir(s)": [1.99], "O5–Ir(s)": [2.08, 2.09]}, "own_bonds_Å": {"C1–H2": 1.1, "C1–H3": 1.4, "C1–H4": 1.1, "H3–O5": 1.21}, "bader_charge_e": -0.65, "bader_charges_e": {"C1": -0.31, "H2": 0.04, "H3": 0.38, "H4": 0.04, "O5": -0.81}, "work_function_eV": {"clean": 5.75, "with_it": 5.5}, "d_band_centre_of_the_bonded_atoms_when_clean_eV": -2.13, "largest_move_of_a_slab_atom_Å": 0.13, "wavenumbers_cm-1": "1474i 127 190 258 412 478 500 604 741 877 1163 1175 1322 2949 3041", "structure_Å": "C1 0.00 0.00 2.10; H2 -0.66 0.68 2.66; H3 1.21 0.69 2.06; H4 0.25 -0.92 2.65; O5 2.19 1.26 1.62; Ir(s) -0.11 -0.06 0.12; Ir(s) 2.68 -0.03 0.06; Ir(s) 1.31 2.33 0.06"}}, "run_times": ["a search for a fragment's poses with the learned potential PET-MAD (100 atoms): 99 s on 16 vCPUs (AMD EPYC).", "a search for a step's saddles with the learned potential PET-MAD (101 atoms): 1,521 s on 16 vCPUs (AMD EPYC).", "rev-vdW-DF2 search for a saddle and its ends in our DFT code, with the learned potential PET-MAD choosing the steps (101 atoms): 1,033 s on 16 vCPUs (AMD EPYC).", "rev-vdW-DF2 relaxation of a slab in our DFT code (96 atoms): 58 s on 16 vCPUs (AMD EPYC).", "rev-vdW-DF2 single point on a slab in our DFT code, with a search for lower electronic states, 3 runs (96 to 101 atoms): 30 to 457 s each on 16 vCPUs (AMD EPYC).", "r²SCAN+rVV10 single point on a slab in our DFT code, with a search for lower electronic states, 2 runs (96 to 101 atoms): 206 to 226 s each on 16 vCPUs (AMD EPYC).", "optB88-vdW single point on a slab in our DFT code, with a search for lower electronic states, 2 runs (96 to 101 atoms): 52 to 63 s each on 16 vCPUs (AMD EPYC).", "RPBE single point on a slab in our DFT code, with a search for lower electronic states, 2 runs (96 to 101 atoms): 39 to 52 s each on 16 vCPUs (AMD EPYC).", "rev-vdW-DF2 force constants of an adsorbate by finite differences in our DFT code (101 atoms): 963 s on 16 vCPUs (Intel Xeon)."]}